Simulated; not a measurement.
{"formula": "CrAl14", "space_group": "P4_2/mnm", "property": "orbital make-up of the electronic states", "method": {"name": "r²SCAN, with Löwdin's projections of the states", "program": "our DFT code", "known_error": "In our tests on 61 crystals, our DFT code and VASP agreed within 0.05 eV on a centre and 1 point on a share nine times in ten, but another choice of orbitals often changes a share by 10 to 60% of itself, and typically moves a centre by 0.1 eV, or by 0.3 for an early metal's d and 0.7 for a metal's p."}, "notes": ["Our DFT code projects the states on free atoms' orbitals, made orthogonal by Löwdin's method, and our own script averages over energy, so counts and shares are approximate.", "A shell's centre is the mean energy of the middle 80% of its filled states, over all its element's atoms, and its marks are the means around their 10% and 90% points. Its count includes its share of the bonds, so a formally empty shell has one too.", "Energies are from the Fermi level, and states are counted down to −17 eV. A shell may have gaps between its marks, so its centre is a mean and needn't be a level. Weight in a distant band can pull a mark far out, and the centre too.", "Densities of states are of both spins, and are converged to about 5%, except beside narrow peaks and in dips. Those at the Fermi level are averaged over about 0.1 eV, so beside a steep edge they take in its tail.", "The rest of the states lies in shells that aren't named, such as most elements' outer s, or in no orbital, as between the atoms. Most metals' empty p shells aren't projected on, so their neighbours' counts and shares take in part of that weight.", "The remaining notes are on the crystal's structure and ground state.", "r²SCAN puts the magnetic metals Cr, Fe and Co too low in energy beside many of their compounds, so one that has been made can seem unstable, most of all where that element is among its competing phases.", "r²SCAN can give a metal moments that are too large, or that the real one lacks, and can choose the wrong order."], "caution": "The crystal's structure or ground state is in some doubt; see the notes after the results.", "values": {"filled_shells": {"Cr 3d": {"electrons_per_atom": 5.3, "centre_eV": -2.15, "lower_mark_eV": -4.4, "upper_mark_eV": -0.6}, "Al 3p": {"electrons_per_atom": 2.1, "centre_eV": -4.44, "lower_mark_eV": -8.9, "upper_mark_eV": -0.9}}, "states_at_the_fermi_level_per_eV_per_atom": 0.41, "mean_states_per_eV_per_atom_in_ranges_from_the_fermi_level": {"−1.5 to 0 eV": 0.39, "−0.3 to 0 eV": 0.4, "0 to 0.3 eV": 0.43, "0 to 1.5 eV": 0.43}, "shares_at_the_fermi_level_percent": {"Al 3p": 56, "Cr 3d": 14, "the rest": 30}, "states_at_the_fermi_level_per_eV_per_atom_of_its_element": {"Cr 3d": 0.88, "Al 3p": 0.24}}, "structure": {"cell": {"a": 9.642, "c": 5.129}, "sites": [["Cr", "2a", 0, 0, 0], ["Al", "4f", 0.4035, 0.4035, 0], ["Al", "8i", 0.0699, 0.7376, 0], ["Al", "8i", 0.1309, 0.457, 0], ["Al", "8j", 0.1741, 0.1741, 0.2506]], "relaxed_in": "r²SCAN", "starting_structure": "a calculated one from the Open Quantum Materials Database"}, "ground_state": {"method": "r²SCAN", "program": "our DFT code", "energy_above_hull_meV_per_atom": 89, "magnetic_order": "antiferromagnetic"}, "notes_on_the_results": {"notes": ["Within 1.5 eV of the Fermi level the density of states, per eV and atom and averaged over about 0.1 eV, is highest (0.48) at +1.20 eV. Within 1.5 eV of the Fermi level it is lowest (0.35) at −0.85 eV.", "The remaining notes are on the crystal's structure and ground state.", "In its magnetic order, a distortion shifts atoms by up to 0.07 Å, which is averaged out in the structure that is given."]}, "run_times": {"this_property": ["Our DFT code, r²SCAN single point with density of states (60 atoms, 4×4×4 k-mesh, 7×7×7 k-mesh for the density of states, spin-polarised): 9.3 min on 16 vCPUs (Intel Xeon)."]}}